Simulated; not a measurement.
{"formula": "LiGe2N3", "space_group": "Cmc2_1", "property": "effective masses", "method": {"name": "r²SCAN without spin–orbit coupling or phonons, as the bare bands' conductivity masses, averaged over each edge's carriers at 300 K", "program": "The DFT code and BoltzTraP2 26.3.1", "known_error": "In our tests against HSE06 with spin–orbit coupling, r²SCAN's mean masses were 8% off for the electrons of 12 semiconductors and 13% off for the holes of nine, which were mostly too light."}, "notes": ["A carrier's mass is the harmonic mean over directions.", "The distance to the next band is the least at one k-point, among the states within 0.1 eV of the edge.", "The remaining notes are on the crystal's structure and ground state.", "The gap in r²SCAN is typically 20 to 30% too narrow, by our tests."], "values": {"electron_mass_mₑ": 0.32, "electron_masses_by_direction_mₑ": {"along c": 0.27, "along b": 0.34, "along a": 0.36}, "electron_density_of_states_mass_mₑ": 0.32, "effective_density_of_conduction_states_at_300_K_per_cm3": 4.4e+18, "conduction_bottom_at": "Γ", "distance_to_the_next_conduction_band_eV": 1.86, "hole_mass_mₑ": 2.3, "hole_masses_by_direction_mₑ": {"along c": 1.2, "along b": 3.4, "along a": 6.0}, "hole_density_of_states_mass_mₑ": 4.2, "effective_density_of_valence_states_at_300_K_per_cm3": 2.1e+20, "valence_top_at": "Γ", "distance_to_the_next_valence_band_eV": 0.0}, "structure": {"cell": {"a": 9.542, "b": 5.514, "c": 5.046}, "sites": [["Li", "4a", 0, 0.158, 0], ["Ge", "8b", 0.1635, 0.3332, 0.4952], ["N", "4a", 0, 0.2016, 0.5971], ["N", "8b", 0.1874, 0.3518, 0.1269]], "relaxed_in": "r²SCAN", "starting_structure": "a calculated one from the Materials Project"}, "ground_state": {"method": "r²SCAN", "program": "dft", "energy_above_hull_meV_per_atom": 0, "magnetic_order": "none"}, "run_times": {"this_property": ["r²SCAN single point with band energies, 2 runs (12 atoms, 72 k-points): 16 s (bands at 80 k-points) and 16 s (bands at 122 k-points) on 4 vCPUs (AMD EPYC).", "r²SCAN single point with band energies, 4 runs (12 atoms, 72 k-points): from 8 s (bands at 320 k-points) to 14 s (bands at 282 k-points) on 16 vCPUs (AMD EPYC), summing to 46 s.", "BoltzTraP2, band interpolation and Boltzmann transport (12 atoms, 4 bands, 708 irreducible k-points): 30 s on 4 vCPUs (AMD EPYC).", "Together these used 16 vCPU-minutes."]}}